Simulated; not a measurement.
{"formula": "Mg4IrPt2", "space_group": "R-3m", "property": "Mössbauer parameters", "of": {"nucleus": "193Ir"}, "method": {"name": "r²SCAN", "program": "dft", "known_error": "These runs use's own PAW data, which differ from the ground state's."}, "notes": ["Spin–orbit coupling is left out, which can move the gradients at and beside Ir and Pt. In our tests it moved some heavy elements' by next to nothing, and Bi's in Bi₂Se₃ by over half."], "structure": {"cell": {"a": 4.452, "c": 20.964}, "sites": [["Mg", "6c", 0, 0, 0.1279], ["Mg", "6c", 0, 0, 0.3817], ["Ir", "3a", 0, 0, 0], ["Pt", "6c", 0, 0, 0.2546]], "relaxed_in": "r²SCAN", "starting_structure": "a calculated one from the Alexandria database"}, "values": {"sites": {"Ir": {"isomer_shift_mm_per_s": -0.33, "quadrupole_splitting_mm_per_s": -0.4, "Vzz_1e21_V_per_m2": -2.59, "asymmetry": 0, "Vzz_axis": "along c (towards a neighbouring Mg)"}}}, "ground_state": {"method": "r²SCAN", "program": "dft", "energy_above_hull_meV_per_atom": 80, "magnetic_order": "none"}, "notes_on_the_results": {"notes": ["The parameters are for atoms at rest. Velocities are for the γ ray of 73 keV. The splitting has the sign of eQVzz, for the ground level's tabulated quadrupole moment Q of +751 mb (Stone, IAEA, INDC(NDS)-0833, 2021).", "By Löwdin's projections in the DFT code, Ir's d orbitals hold 8.67 electrons, and dxy + dx²−y² − (dxz + dyz)/2 − dz² is +0.02, with z along the axis of Vzz. These counts move charge from anions to cations, so they compare only between sites with like neighbours, and to about 0.03 electron. A positive imbalance makes Vzz more positive, but uneven p orbitals, which aren't counted, often outweigh it.", "The isomer shift is against Ir metal, from the density at the nucleus by a straight line that is fitted to the measured shifts of 7 sites. So few sites make the known error itself unsure, and five of them are complex ions, which we calculated in salts of our own choice."]}, "run_times": {"this_property": ["r²SCAN single point with electric field gradients (7 atoms, 4,000 k-points): 49 s on 4 vCPUs (Intel Xeon).", "r²SCAN single point with electric field gradients on a coarser k-mesh as a check (7 atoms, 1,568 k-points): 33 s on 4 vCPUs (Intel Xeon).", "r²SCAN single point (7 atoms, 864 k-points): 14 s on 4 vCPUs (AMD EPYC).", "Together these used 6.4 vCPU-minutes."]}}